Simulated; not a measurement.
{"material": "amorphous B₀.₆Hf₀.₄O₁.₄₆N₀.₁₆ on Si", "family": "amorphous insulators on silicon, germanium and other cubic channels", "design": {"channel": "Si", "host": "B", "guest": "Hf", "share": 0.4, "nitrogen": 0.1}, "what": "one periodic stack of amorphous B₀.₆Hf₀.₄O₁.₄₆N₀.₁₆ and Si(001), with two interfaces", "formula": "Hf20B30N10O86Si88", "method": "A stack is periodic, with two abrupt interfaces on Si(001), and has no native oxide, interlayer, hydrogen or fixed charge. The insulator has just enough extra anions to take the electrons of the faces' cut bonds. The insulator was melted and quenched between the faces by the learned potential PET-MAD, with every mass set to 25 u, under restraints that keep the channel whole, its back bonds free of anions, the anions apart and the film unpolarised. Then r²SCAN relaxed it for up to about eight steps at one k-point, with the channel's inner planes held, and lined up the two sides by the potentials at their atoms. The insulator's edges are medians over 6 cells of the glass alone, which PET-MAD quenched and r²SCAN relaxed. They are from PBE0 with 1/ε∞ of exact exchange, in one snapshot of PET-MAD's zero-point and 300 K vibrations. The channel's edges are HSE06's at r²SCAN's lattice, with the valence edge raised as spin–orbit coupling raises r²SCAN's. The code is our DFT code, but for the channel's lattice and spin–orbit shift and the glass's ε∞, which are VASP's.", "check_against_measurements": {"summary": "This method failed its check, against internal photoemission from one group on 12 channels and photoemission from seven groups on silicon. Between channels, a change in the insulator's conduction edge over the channel's valence edge was 0.68 eV off (root mean square), where 0.5 was allowed and predicting no change gives 0.70. A change of insulator was 0.69 eV off for electrons, against 0.64, and 0.87 for holes, against 0.92. Without silica, both were about twice as far off as predicting no change. Against internal photoemission, the conduction edges of insulators other than silica lay 0.5 eV too low on silicon, on average, and 0.5 eV too high on germanium. Barriers for holes were 0.7 eV too high on average, and Al₂O₃'s and HfO₂'s on silicon 0.9 to 2.3 eV too high. Nine of the alloy channels weren't compared, SiGe among them. The channel's gap, which the barrier for electrons subtracts, is unchecked, as are the density, the permittivity and the bonds.", "properties": {}}, "caveats": ["The potential feels no long-range field, and it sets where the ions near the interface end up, and so the interface's dipole. Melting eight pairs again in r²SCAN moved their mean barriers by up to 0.7 eV, and the standard errors leave that out.", "A stack has a gap if r²SCAN gives it over 0.3 eV at its one k-point. The others are averaged in, and the mean is unsound if they are the majority.", "By our own rule, a cell is partly crystallised if its cations' strongest Bragg peak is over half a perfect crystal's. Glassy ones have 0.15 to 0.4 of it, and some lie between.", "The hybrid's gaps of these glasses can miss those of real films by about 2 eV either way. Silica's is 9.9 eV against a measured 8.9 (Afanas'ev and Stesmans, 2000)."], "this_stack": {"electron_barrier_ev": 1.984, "hole_barrier_ev": 3.648, "r2scan_gap_at_one_k_point_ev": 1.026}, "mean_of_all_stacks": {"electron_barrier_ev": 1.865, "hole_barrier_ev": 3.765, "percent_with_a_gap": 90.0}, "partly_crystallised": false, "strongest_bragg_peak_of_the_cations": 0.179, "mean_atom_of_the_channel_faces": {"bonds_to_insulator_anions": 2.0, "bonds_to_insulator_cations": 0.0, "bonds_along_the_face": 0.0, "share_with_under_four_bonds": 0.0}, "largest_force_left_ev_angstrom": 0.028, "quench_ps": 13.8, "structure_from_learned_potential": {"lattice_angstrom": [[10.88, 0.0, 0.0], [0.0, 10.88, 0.0], [0.0, 0.0, 31.51]], "sites_fractional": [["Si", 0.018, 0.0115, 0.4296], ["Si", 0.2188, 0.2274, 0.4325], ["Si", 0.0134, 0.5361, 0.4428], ["Si", 0.2309, 0.7348, 0.4382], ["Si", 0.5342, 0.0174, 0.4279], ["Si", 0.7343, 0.2272, 0.4227], ["Si", 0.527, 0.5207, 0.4345], ["Si", 0.718, 0.7406, 0.4307], ["Si", 0.1157, 0.3837, 0.3947], ["Si", 0.3751, 0.1263, 0.3919], ["Si", 0.1268, 0.8666, 0.3898], ["Si", 0.3722, 0.6231, 0.3938], ["Si", 0.6236, 0.3787, 0.3875], ["Si", 0.8786, 0.1173, 0.3849], ["Si", 0.6209, 0.872, 0.3827], ["Si", 0.8741, 0.6312, 0.3934], ["Si", 0.0015, 0.255, 0.3463], ["Si", 0.2515, 0.9982, 0.3472], ["Si", 0.9975, 0.7489, 0.3465], ["Si", 0.2484, 0.4985, 0.3486], ["Si", 0.4964, 0.2509, 0.346], ["Si", 0.7506, 0.9967, 0.3429], ["Si", 0.4904, 0.7443, 0.3451], ["Si", 0.7549, 0.503, 0.3467], ["Si", 0.125, 0.125, 0.3021], ["Si", 0.375, 0.375, 0.3021], ["Si", 0.125, 0.625, 0.3021], ["Si", 0.375, 0.875, 0.3021], ["Si", 0.625, 0.125, 0.3021], ["Si", 0.875, 0.375, 0.3021], ["Si", 0.625, 0.625, 0.3021], ["Si", 0.875, 0.875, 0.3021], ["Si", 0.0, 0.0, 0.259], ["Si", 0.25, 0.25, 0.259], ["Si", 0.0, 0.5, 0.259], ["Si", 0.25, 0.75, 0.259], ["Si", 0.5, 0.0, 0.259], ["Si", 0.75, 0.25, 0.259], ["Si", 0.5, 0.5, 0.259], ["Si", 0.75, 0.75, 0.259], ["Si", 0.125, 0.375, 0.2158], ["Si", 0.375, 0.125, 0.2158], ["Si", 0.125, 0.875, 0.2158], ["Si", 0.375, 0.625, 0.2158], ["Si", 0.625, 0.375, 0.2158], ["Si", 0.875, 0.125, 0.2158], ["Si", 0.625, 0.875, 0.2158], ["Si", 0.875, 0.625, 0.2158], ["Si", 0.0, 0.25, 0.1726], ["Si", 0.25, 0.0, 0.1726], ["Si", 0.0, 0.75, 0.1726], ["Si", 0.25, 0.5, 0.1726], ["Si", 0.5, 0.25, 0.1726], ["Si", 0.75, 0.0, 0.1726], ["Si", 0.5, 0.75, 0.1726], ["Si", 0.75, 0.5, 0.1726], ["Si", 0.125, 0.125, 0.1295], ["Si", 0.375, 0.375, 0.1295], ["Si", 0.125, 0.625, 0.1295], ["Si", 0.375, 0.875, 0.1295], ["Si", 0.625, 0.125, 0.1295], ["Si", 0.875, 0.375, 0.1295], ["Si", 0.625, 0.625, 0.1295], ["Si", 0.875, 0.875, 0.1295], ["Si", 0.0015, 0.9979, 0.0879], ["Si", 0.2569, 0.2425, 0.0891], ["Si", 0.9975, 0.5067, 0.0879], ["Si", 0.2517, 0.743, 0.0857], ["Si", 0.5005, 0.0017, 0.0855], ["Si", 0.7456, 0.2517, 0.0857], ["Si", 0.5005, 0.502, 0.0835], ["Si", 0.7472, 0.7508, 0.0861], ["Si", 0.1297, 0.3728, 0.053], ["Si", 0.3714, 0.1225, 0.0416], ["Si", 0.1207, 0.8675, 0.0457], ["Si", 0.3708, 0.6209, 0.038], ["Si", 0.6259, 0.3772, 0.039], ["Si", 0.8699, 0.1162, 0.0465], ["Si", 0.6244, 0.8757, 0.0423], ["Si", 0.8746, 0.6306, 0.0428], ["Si", 0.994, 0.258, 0.0142], ["Si", 0.2601, 0.9684, 0.0032], ["Si", 0.9756, 0.778, 0.9991], ["Si", 0.2479, 0.4681, 0.0017], ["Si", 0.4752, 0.2697, 0.9999], ["Si", 0.767, 0.9844, 0.9992], ["Si", 0.4794, 0.7743, 0.9987], ["Si", 0.7865, 0.4783, 0.9997], ["O", 0.6818, 0.6239, 0.6867], ["O", 0.2127, 0.1011, 0.8629], ["O", 0.6849, 0.7727, 0.897], ["O", 0.8092, 0.511, 0.9504], ["N", 0.1748, 0.4735, 0.9534], ["Hf", 0.9633, 0.6589, 0.834], ["O", 0.3239, 0.7486, 0.8319], ["O", 0.2307, 0.4758, 0.6111], ["N", 0.7204, 0.2835, 0.7092], ["O", 0.8475, 0.0798, 0.5259], ["O", 0.9487, 0.9421, 0.6703], ["B", 0.8692, 0.5022, 0.522], ["N", 0.6796, 0.717, 0.776], ["B", 0.5107, 0.0939, 0.7009], ["O", 0.7129, 0.1842, 0.8778], ["O", 0.3542, 0.3746, 0.5322], ["B", 0.465, 0.3518, 0.6186], ["N", 0.5536, 0.2821, 0.5218], ["O", 0.976, 0.6751, 0.7677], ["B", 0.7624, 0.3722, 0.7311], ["O", 0.3508, 0.5705, 0.8737], ["O", 0.264, 0.8831, 0.5662], ["N", 0.5509, 0.4364, 0.627], ["B", 0.2815, 0.6357, 0.8432], ["B", 0.3101, 0.1941, 0.8733], ["O", 0.6178, 0.0128, 0.7985], ["Hf", 0.947, 0.4914, 0.6352], ["O", 0.9747, 0.9734, 0.4776], ["O", 0.4856, 0.4725, 0.9168], ["O", 0.9025, 0.373, 0.9987], ["O", 0.5722, 0.6131, 0.8655], ["O", 0.7107, 0.0518, 0.9586], ["O", 0.9487, 0.4943, 0.4873], ["Hf", 0.3157, 0.4008, 0.9172], ["O", 0.243, 0.2637, 0.4817], ["B", 0.9619, 0.0438, 0.5131], ["Hf", 0.1126, 0.9519, 0.6435], ["B", 0.1357, 0.3457, 0.7182], ["O", 0.5207, 0.2197, 0.9546], ["O", 0.3421, 0.9458, 0.7977], ["O", 0.0372, 0.7786, 0.8792], ["B", 0.6734, 0.3778, 0.6304], ["B", 0.1282, 0.1398, 0.5647], ["O", 0.0214, 0.2906, 0.7199], ["O", 0.6275, 0.0923, 0.5424], ["O", 0.1819, 0.9932, 0.9603], ["O", 0.7908, 0.8202, 0.5569], ["O", 0.4302, 0.7299, 0.6528], ["B", 0.2971, 0.8267, 0.7991], ["B", 0.4713, 0.4074, 0.788], ["O", 0.9759, 0.3213, 0.8916], ["Hf", 0.1739, 0.398, 0.8067], ["O", 0.9727, 0.5957, 0.6887], ["O", 0.3167, 0.1647, 0.7537], ["B", 0.6873, 0.6685, 0.8727], ["Hf", 0.59, 0.1042, 0.9131], ["N", 0.0958, 0.2082, 0.8073], ["O", 0.6264, 0.6283, 0.4469], ["O", 0.5395, 0.9288, 0.9121], ["B", 0.1685, 0.5705, 0.5923], ["O", 0.4311, 0.1478, 0.8608], ["O", 0.5424, 0.7422, 0.9528], ["N", 0.2356, 0.2911, 0.693], ["O", 0.0816, 0.9799, 0.821], ["O", 0.7496, 0.8282, 0.4701], ["B", 0.5183, 0.1561, 0.5327], ["O", 0.0308, 0.7232, 0.9551], ["Hf", 0.8795, 0.1991, 0.8569], ["Hf", 0.2026, 0.3035, 0.6275], ["O", 0.7914, 0.6313, 0.8535], ["Hf", 0.1167, 0.117, 0.9229], ["B", 0.3165, 0.7601, 0.6693], ["B", 0.8723, 0.9362, 0.7033], ["B", 0.5862, 0.8168, 0.9201], ["B", 0.9585, 0.9565, 0.8195], ["O", 0.1097, 0.0412, 0.7283], ["O", 0.0421, 0.5686, 0.5904], ["O", 0.6768, 0.2509, 0.6344], ["B", 0.0256, 0.7017, 0.9119], ["O", 0.3889, 0.2681, 0.6127], ["O", 0.5557, 0.5126, 0.7827], ["O", 0.3646, 0.3712, 0.9864], ["O", 0.026, 0.3365, 0.6358], ["O", 0.4831, 0.4607, 0.4794], ["O", 0.6379, 0.1221, 0.4408], ["B", 0.2643, 0.294, 0.5222], ["O", 0.8114, 0.8321, 0.7171], ["O", 0.4075, 0.0986, 0.5317], ["O", 0.8647, 0.2844, 0.7972], ["O", 0.2922, 0.8098, 0.477], ["N", 0.8151, 0.4632, 0.7554], ["O", 0.5184, 0.9501, 0.4732], ["O", 0.2301, 0.7923, 0.7633], ["B", 0.1943, 0.7896, 0.5806], ["B", 0.8872, 0.4076, 0.7896], ["B", 0.6765, 0.2089, 0.6762], ["O", 0.8479, 0.0275, 0.733], ["O", 0.8737, 0.883, 0.9871], ["O", 0.371, 0.8749, 0.9908], ["B", 0.4661, 0.3733, 0.51], ["O", 0.2776, 0.3215, 0.8588], ["O", 0.8309, 0.6154, 0.5351], ["Hf", 0.7485, 0.9072, 0.7773], ["O", 0.8779, 0.053, 0.8108], ["O", 0.9753, 0.4663, 0.8139], ["O", 0.4386, 0.1965, 0.6928], ["O", 0.796, 0.2824, 0.4656], ["Hf", 0.6839, 0.9186, 0.5201], ["O", 0.8965, 0.847, 0.8163], ["O", 0.5172, 0.2908, 0.7888], ["O", 0.2326, 0.6697, 0.577], ["O", 0.1262, 0.6327, 0.4539], ["O", 0.8315, 0.3957, 0.5425], ["O", 0.0663, 0.0746, 0.5359], ["O", 0.7728, 0.4496, 0.6307], ["O", 0.1387, 0.1124, 0.6078], ["O", 0.0536, 0.2303, 0.9677], ["N", 0.2644, 0.8863, 0.6747], ["Hf", 0.7452, 0.245, 0.5225], ["Hf", 0.8176, 0.6433, 0.7277], ["Hf", 0.5763, 0.629, 0.6379], ["O", 0.2899, 0.2113, 0.92], ["Hf", 0.4665, 0.1134, 0.7961], ["O", 0.0916, 0.8185, 0.6045], ["B", 0.6124, 0.616, 0.7807], ["O", 0.1727, 0.5841, 0.8304], ["O", 0.6265, 0.0933, 0.6844], ["O", 0.1199, 0.1175, 0.4384], ["O", 0.2432, 0.6668, 0.6847], ["O", 0.4682, 0.0064, 0.7283], ["B", 0.1306, 0.1003, 0.8283], ["B", 0.7699, 0.6976, 0.5612], ["Hf", 0.1244, 0.629, 0.7299], ["Hf", 0.9842, 0.152, 0.7556], ["Hf", 0.2739, 0.9669, 0.7337], ["B", 0.3298, 0.2221, 0.7139], ["O", 0.1885, 0.2514, 0.5561], ["O", 0.6866, 0.6616, 0.5914], ["O", 0.9685, 0.0745, 0.8919], ["O", 0.3539, 0.4381, 0.7924], ["B", 0.4788, 0.557, 0.8856], ["N", 0.1515, 0.4538, 0.7443], ["O", 0.0023, 0.5818, 0.8979], ["Hf", 0.3866, 0.9124, 0.5201], ["Hf", 0.9839, 0.4383, 0.9366], ["O", 0.5347, 0.8439, 0.5447]]}, "structure_after_r2scan": {"lattice_angstrom": [[10.88, 0.0, 0.0], [0.0, 10.88, 0.0], [0.0, 0.0, 31.51]], "sites_fractional": [["Si", 0.0188, 0.0132, 0.4286], ["Si", 0.2192, 0.2309, 0.4309], ["Si", 0.0173, 0.5399, 0.4397], ["Si", 0.2339, 0.7379, 0.4355], ["Si", 0.5343, 0.0203, 0.4254], ["Si", 0.7345, 0.2308, 0.4209], ["Si", 0.5281, 0.5247, 0.4324], ["Si", 0.7197, 0.7441, 0.4285], ["Si", 0.1168, 0.3866, 0.3937], ["Si", 0.3746, 0.1291, 0.3912], ["Si", 0.1266, 0.8687, 0.3888], ["Si", 0.3737, 0.6252, 0.3923], ["Si", 0.624, 0.3816, 0.3863], ["Si", 0.8787, 0.1188, 0.3847], ["Si", 0.6206, 0.8738, 0.3813], ["Si", 0.8754, 0.6337, 0.3925], ["Si", 0.0027, 0.2553, 0.3459], ["Si", 0.2516, 1.0, 0.3466], ["Si", 0.9985, 0.7498, 0.3455], ["Si", 0.2496, 0.4997, 0.3475], ["Si", 0.4976, 0.2518, 0.3454], ["Si", 0.7515, 0.9981, 0.3424], ["Si", 0.4917, 0.745, 0.344], ["Si", 0.7561, 0.5049, 0.346], ["Si", 0.125, 0.125, 0.3021], ["Si", 0.375, 0.375, 0.3021], ["Si", 0.125, 0.625, 0.3021], ["Si", 0.375, 0.875, 0.3021], ["Si", 0.625, 0.125, 0.3021], ["Si", 0.875, 0.375, 0.3021], ["Si", 0.625, 0.625, 0.3021], ["Si", 0.875, 0.875, 0.3021], ["Si", 0.0, 0.0, 0.259], ["Si", 0.25, 0.25, 0.259], ["Si", 0.0, 0.5, 0.259], ["Si", 0.25, 0.75, 0.259], ["Si", 0.5, 0.0, 0.259], ["Si", 0.75, 0.25, 0.259], ["Si", 0.5, 0.5, 0.259], ["Si", 0.75, 0.75, 0.259], ["Si", 0.125, 0.375, 0.2158], ["Si", 0.375, 0.125, 0.2158], ["Si", 0.125, 0.875, 0.2158], ["Si", 0.375, 0.625, 0.2158], ["Si", 0.625, 0.375, 0.2158], ["Si", 0.875, 0.125, 0.2158], ["Si", 0.625, 0.875, 0.2158], ["Si", 0.875, 0.625, 0.2158], ["Si", 0.0, 0.25, 0.1726], ["Si", 0.25, 0.0, 0.1726], ["Si", 0.0, 0.75, 0.1726], ["Si", 0.25, 0.5, 0.1726], ["Si", 0.5, 0.25, 0.1726], ["Si", 0.75, 0.0, 0.1726], ["Si", 0.5, 0.75, 0.1726], ["Si", 0.75, 0.5, 0.1726], ["Si", 0.125, 0.125, 0.1295], ["Si", 0.375, 0.375, 0.1295], ["Si", 0.125, 0.625, 0.1295], ["Si", 0.375, 0.875, 0.1295], ["Si", 0.625, 0.125, 0.1295], ["Si", 0.875, 0.375, 0.1295], ["Si", 0.625, 0.625, 0.1295], ["Si", 0.875, 0.875, 0.1295], ["Si", 0.0022, 0.9973, 0.0876], ["Si", 0.2571, 0.2426, 0.0888], ["Si", 0.9987, 0.5051, 0.0875], ["Si", 0.2524, 0.7427, 0.0857], ["Si", 0.5013, 0.0006, 0.0852], ["Si", 0.7476, 0.2506, 0.0852], ["Si", 0.501, 0.5014, 0.0833], ["Si", 0.748, 0.7504, 0.0858], ["Si", 0.1305, 0.3717, 0.0515], ["Si", 0.3717, 0.1215, 0.0412], ["Si", 0.1214, 0.8662, 0.0454], ["Si", 0.3714, 0.621, 0.0373], ["Si", 0.6276, 0.3767, 0.0383], ["Si", 0.8715, 0.1148, 0.0451], ["Si", 0.6246, 0.8745, 0.0414], ["Si", 0.8763, 0.6299, 0.0422], ["Si", 0.9944, 0.2578, 0.0123], ["Si", 0.261, 0.9673, 0.0029], ["Si", 0.9781, 0.776, 0.9984], ["Si", 0.2503, 0.4675, 0.0005], ["Si", 0.4771, 0.2676, 0.9997], ["Si", 0.77, 0.9799, 0.9985], ["Si", 0.4784, 0.7754, 0.9975], ["Si", 0.7876, 0.4799, 0.9986], ["O", 0.7, 0.6201, 0.6842], ["O", 0.2159, 0.0996, 0.8618], ["O", 0.6892, 0.7702, 0.8968], ["O", 0.8125, 0.5127, 0.9489], ["N", 0.1802, 0.4705, 0.9513], ["Hf", 0.9718, 0.6575, 0.8342], ["O", 0.3358, 0.7489, 0.8305], ["O", 0.2441, 0.4828, 0.6067], ["N", 0.7341, 0.2854, 0.7057], ["O", 0.8481, 0.0846, 0.5224], ["O", 0.9421, 0.9439, 0.6685], ["B", 0.8748, 0.508, 0.519], ["N", 0.6895, 0.7134, 0.7759], ["B", 0.5233, 0.0933, 0.699], ["O", 0.7103, 0.1783, 0.8758], ["O", 0.3549, 0.3761, 0.5293], ["B", 0.478, 0.3588, 0.6182], ["N", 0.5554, 0.2876, 0.5184], ["O", 0.9854, 0.6768, 0.7676], ["B", 0.7734, 0.371, 0.7298], ["O", 0.3601, 0.5696, 0.872], ["O", 0.2642, 0.8957, 0.5627], ["N", 0.5654, 0.4435, 0.6255], ["B", 0.2922, 0.6362, 0.842], ["B", 0.3123, 0.1928, 0.8725], ["O", 0.6236, 0.0105, 0.7971], ["Hf", 0.9544, 0.5063, 0.6346], ["O", 0.9851, 0.9767, 0.4777], ["O", 0.4933, 0.4697, 0.9157], ["O", 0.9024, 0.373, 0.9973], ["O", 0.5817, 0.6087, 0.8644], ["O", 0.7144, 0.0464, 0.957], ["O", 0.9539, 0.4973, 0.4845], ["Hf", 0.3224, 0.3979, 0.9171], ["O", 0.2376, 0.263, 0.4809], ["B", 0.9644, 0.0478, 0.5128], ["Hf", 0.1149, 0.966, 0.6491], ["B", 0.1481, 0.3452, 0.7163], ["O", 0.5213, 0.2175, 0.9539], ["O", 0.3524, 0.9462, 0.7961], ["O", 0.0508, 0.7759, 0.8786], ["B", 0.685, 0.3802, 0.6285], ["B", 0.1296, 0.1434, 0.566], ["O", 0.0353, 0.2857, 0.7184], ["O", 0.6282, 0.0975, 0.5392], ["O", 0.1785, 0.9952, 0.9607], ["O", 0.7947, 0.8263, 0.5542], ["O", 0.4399, 0.7294, 0.6533], ["B", 0.3081, 0.827, 0.7978], ["B", 0.4829, 0.4038, 0.7869], ["O", 0.9668, 0.3256, 0.8891], ["Hf", 0.1841, 0.3979, 0.805], ["O", 0.9824, 0.6053, 0.6884], ["O", 0.3293, 0.1632, 0.7515], ["B", 0.695, 0.6662, 0.8727], ["Hf", 0.5926, 0.0996, 0.9137], ["N", 0.1132, 0.2067, 0.803], ["O", 0.6278, 0.632, 0.4446], ["O", 0.541, 0.9254, 0.9088], ["B", 0.1797, 0.5825, 0.5923], ["O", 0.4327, 0.1485, 0.8593], ["O", 0.5426, 0.7417, 0.9516], ["N", 0.2491, 0.2926, 0.6914], ["O", 0.0887, 0.9815, 0.8167], ["O", 0.7522, 0.8326, 0.4678], ["B", 0.5198, 0.1619, 0.5294], ["O", 0.0378, 0.7221, 0.9546], ["Hf", 0.8768, 0.1974, 0.8562], ["Hf", 0.2143, 0.3124, 0.6254], ["O", 0.7999, 0.6309, 0.8531], ["Hf", 0.1198, 0.1168, 0.9221], ["B", 0.3243, 0.7615, 0.668], ["B", 0.8727, 0.9362, 0.7031], ["B", 0.5883, 0.8147, 0.9189], ["B", 0.9656, 0.9564, 0.8196], ["O", 0.12, 0.0396, 0.7199], ["O", 0.0529, 0.579, 0.5901], ["O", 0.6819, 0.2524, 0.632], ["B", 0.0357, 0.6994, 0.9117], ["O", 0.4006, 0.2766, 0.6115], ["O", 0.5651, 0.5092, 0.7816], ["O", 0.3684, 0.371, 0.9852], ["O", 0.0435, 0.3574, 0.638], ["O", 0.4808, 0.4684, 0.4774], ["O", 0.6372, 0.1256, 0.4375], ["B", 0.2657, 0.2943, 0.5208], ["O", 0.8115, 0.8326, 0.7172], ["O", 0.4093, 0.1042, 0.5275], ["O", 0.8778, 0.2812, 0.7955], ["O", 0.2963, 0.8134, 0.4739], ["N", 0.8265, 0.4612, 0.7545], ["O", 0.5219, 0.9525, 0.4708], ["O", 0.2429, 0.7919, 0.7617], ["B", 0.1996, 0.8066, 0.5821], ["B", 0.8979, 0.4057, 0.7886], ["B", 0.6873, 0.2099, 0.6736], ["O", 0.8567, 0.0261, 0.7339], ["O", 0.8757, 0.8792, 0.9844], ["O", 0.371, 0.8763, 0.987], ["B", 0.4668, 0.3784, 0.5073], ["O", 0.2799, 0.3204, 0.8581], ["O", 0.8394, 0.6231, 0.5318], ["Hf", 0.7566, 0.9057, 0.7781], ["O", 0.8834, 0.051, 0.8108], ["O", 0.9855, 0.4652, 0.8128], ["O", 0.4524, 0.1973, 0.6909], ["O", 0.7937, 0.2865, 0.4641], ["Hf", 0.6858, 0.9235, 0.5178], ["O", 0.9057, 0.8456, 0.8171], ["O", 0.5304, 0.288, 0.7876], ["O", 0.2408, 0.6866, 0.5801], ["O", 0.13, 0.6357, 0.4513], ["O", 0.835, 0.4027, 0.5392], ["O", 0.0626, 0.0805, 0.5383], ["O", 0.7886, 0.4442, 0.6267], ["O", 0.1418, 0.1205, 0.6094], ["O", 0.0499, 0.235, 0.9643], ["N", 0.2751, 0.8878, 0.6735], ["Hf", 0.7471, 0.2513, 0.5213], ["Hf", 0.8276, 0.6429, 0.7283], ["Hf", 0.5892, 0.6348, 0.637], ["O", 0.2925, 0.2081, 0.9189], ["Hf", 0.4739, 0.1128, 0.7962], ["O", 0.1002, 0.8387, 0.6071], ["B", 0.6223, 0.6127, 0.7816], ["O", 0.1846, 0.5854, 0.8276], ["O", 0.6394, 0.0938, 0.6824], ["O", 0.1205, 0.1205, 0.4346], ["O", 0.247, 0.6692, 0.6823], ["O", 0.4788, 0.0027, 0.7245], ["B", 0.1394, 0.1006, 0.8262], ["B", 0.7795, 0.7033, 0.5589], ["Hf", 0.1349, 0.6312, 0.7296], ["Hf", 0.9961, 0.1501, 0.7541], ["Hf", 0.2867, 0.9674, 0.7317], ["B", 0.3431, 0.223, 0.7119], ["O", 0.1928, 0.2533, 0.5559], ["O", 0.7025, 0.6642, 0.5909], ["O", 0.9742, 0.0755, 0.889], ["O", 0.3641, 0.4312, 0.7903], ["B", 0.4873, 0.5545, 0.8848], ["N", 0.1601, 0.4542, 0.7421], ["O", 0.011, 0.5799, 0.8973], ["Hf", 0.3898, 0.9162, 0.5175], ["Hf", 0.9853, 0.4356, 0.936], ["O", 0.5371, 0.8474, 0.5425]]}, "definitions": "The barrier for holes is the channel's valence edge less the insulator's, and that for electrons is the insulator's conduction edge less the channel's. By our own rule, the glass's valence edge passes over one filled level for every 20 anions, which in oxides usually puts it 0.2 to 0.7 eV under the highest, and with nitrogen can put it further. Its conduction edge passes over up to as many empty levels that are spread over fewer than ten atoms.", "run_times": ["r²SCAN and HSE06 on the channel's crystal in our DFT code (8 atoms): 26 s on 16 vCPUs (Intel Xeon).", "melt, quench and vibrations of the glass with PET-MAD, 6 runs (118 atoms): 1,374 to 3,660 s each on 4 vCPUs (AMD EPYC, Intel Xeon).", "r²SCAN relaxation of the glass in our DFT code, 6 runs (118 atoms): 161 to 790 s each on 16 vCPUs (AMD EPYC, Intel Xeon).", "levels of the glass in our DFT code, once with HSE06 and twice with dielectric-dependent PBE0, 6 runs (118 atoms): 433 to 765 s each on 16 vCPUs (AMD EPYC, Intel Xeon).", "melt and quench of the insulator on the channel with PET-MAD, 10 runs (234 atoms): 495 to 1,860 s each on 16 vCPUs (AMD EPYC, Intel Xeon).", "r²SCAN relaxation of the stack in our DFT code, 10 runs (234 atoms): 176 to 423 s each on 16 vCPUs (AMD EPYC, Intel Xeon)."]}